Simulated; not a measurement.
{"title": "H* + H* → H₂(g), at a threefold atom at the trench's edge and the dimer atom that it bears (In–H and As–H) on InAs(001)-β2(2×4)", "sort": "recombinative desorption", "process": "epitaxy on InAs from the vapour, or its doping, pretreatment or contamination", "equation": "H* + H* → H₂(g)", "surface": "InAs(001)-β2(2×4): two As dimers on top and one in a trench. It is clean but for the reacting site. The site is a threefold atom at the trench's edge and the dimer atom that it bears (In and As), which each bear H. In the equation, * marks a group on the surface.", "series": [{"series": "recombinative desorption, as the crystal changes (reaction: H* + H* → H₂(g); face: (001)-β2(2×4); cover of the other sites: none; site: a threefold atom at the trench's edge and the dimer atom that it bears)", "what_changes": "the crystal", "here": "InAs, at a threefold atom at the trench's edge and the dimer atom that it bears (In–H and As–H)"}, {"series": "recombinative desorption, as the reaction changes (crystal: InAs; face: (001)-β2(2×4); cover of the other sites: none; site: a threefold atom at the trench's edge and the dimer atom that it bears)", "what_changes": "the reaction", "here": "H* + H* → H₂(g), at a threefold atom at the trench's edge and the dimer atom that it bears (In–H and As–H)"}], "method": {"slab": "The slab has 7 atomic layers, and was built at the bulk's r²SCAN+rVV10 lattice constants. Its lowest two layers are held, as is the underside's ending of H on three dangling bonds in four. The top's reconstruction and cover were chosen, and weren't tested against others. For this record DFT relaxed all but the 56 held atoms of the slab's 126 (In₄₄As₅₆H₂₆), in a periodic cell of 17.20 by 17.20 Å at 90° (2.96 nm²) that is 25 Å high.", "dft": "Plane-wave PAW DFT in our DFT code, with a cutoff of 510 eV (around which the plane waves fade out), the single k-point (0.25, 0.25), Gaussian smearing of 0.02 eV and a dipole correction. Each gas is one molecule in a box, at the same cutoff. Structures were converged on r²SCAN+rVV10's own forces, to 0.03 eV/Å unless a doubt says otherwise, by our optimiser, in which a learned potential only chooses the next point. Each energy is then a single point with a search for lower electronic states, magnetic ones included. The values in HSE06-D3(BJ), rev-vdW-DF2 and RPBE are such single points on r²SCAN+rVV10's structures, and not those methods' own minima or saddles. RPBE has no dispersion term, so can put a state that dispersion binds, as it does a large adsorbed molecule, far too high.", "search": "Paths were searched with the potential PET-MAD (PET-MAD-S 1.6, learned from r²SCAN without spin), with D3(BJ) added. From 1 choice of reacting atoms it relaxed 96 poses with the bonds half made, tried to climb from 2 of them to saddles, and drove the bonds from 10 other starts, and found 12 paths, repeats included. One of the lowest paths was then tried in DFT. Each saddle has a negative curvature in DFT, and was followed down on both sides. A lower path, or another reaction altogether, may exist.", "zero_point_terms": "They are harmonic, from the vibrations of 8 atoms at and around the reacting bonds, with all the others held. Each is for r²SCAN+rVV10's own states, and needn't suit a method whose value is between others."}, "known_errors": ["This sort of step missed our check against measurements. Against 6 measured barriers to the desorption of H₂ from Si, Ge and diamond, and of HCl and HBr from Ge, with zero-point terms added and the lowest of our mechanisms for each, r²SCAN+rVV10 was off by 0.33 eV on average (15% of their mean size), and too high in 4. On the same structures the error was 0.34 eV (15%) in HSE06-D3(BJ), 0.43 eV (19%) in rev-vdW-DF2, 0.49 eV (21%) in RPBE. Of 8 differences over 0.3 eV between those cases, r²SCAN+rVV10 had the right sign in 8, and was off by 0.63 eV (39%) on average. Most of the references rest on desorption peaks with an assumed prefactor, and are uncertain by about 15%. The largest misses, on diamond, are each for one mechanism. ", "In 94 random steps of this kind, a second search with two to four times the tries found a path more than 0.1 eV lower, or one with no barrier, in 6, where barriers averaged 1.0 eV. Six slower ones hadn't ended, and neither search can find a mechanism that wasn't among its routes.", "On our structures, mostly of non-metals, VASP's single points repeated 133 of r²SCAN+rVV10's barriers to 0.008 eV on average (1% of their mean size), and 159 reaction energies to 0.012 eV (1%). A finer k-mesh moved such values by under 0.01 eV on average (under 1%), and by 0.17 eV at most.", "Energies are electronic ones, extrapolated to no smearing, with no zero-point, thermal or entropy terms and no spin–orbit coupling. They hold for this slab and coverage, and the slab's size wasn't varied for this case."], "reacting_bonds": {"site_and_mechanism": "the two groups join and leave", "bonds_to_form": ["H125–H126"], "bonds_to_break": ["In14–H125", "As4–H126"]}, "outcome": "One saddle was found on the path.", "values": [{"quantity": "barrier", "definition": "The energy of the saddle less that of the surface before the step.", "eV": {"r²SCAN+rVV10": 1.47, "HSE06-D3(BJ)": 1.57, "rev-vdW-DF2": 1.35, "RPBE": 1.38}, "agreement": "The slab's 3 methods with dispersion span 0.22 eV, or 15% of r²SCAN+rVV10's value.", "zero_point_term_to_add_eV": {"r²SCAN+rVV10": -0.09}}, {"quantity": "reverse barrier", "definition": "The energy of the saddle less that of the path's end.", "eV": {"r²SCAN+rVV10": 1.49, "HSE06-D3(BJ)": 1.54, "rev-vdW-DF2": 1.57, "RPBE": 1.63}, "agreement": "The slab's 3 methods with dispersion span 0.08 eV, or 5% of r²SCAN+rVV10's value.", "zero_point_term_to_add_eV": {"r²SCAN+rVV10": -0.04}}, {"quantity": "reaction energy", "definition": "The energy of the products apart less that of the surface before the step. It's negative where the step releases energy. The surface after is the lowest of 2 relaxed forms.", "eV": {"r²SCAN+rVV10": 0.04, "HSE06-D3(BJ)": 0.13, "rev-vdW-DF2": -0.16, "RPBE": -0.29}, "agreement": "The slab's 3 methods with dispersion disagree on the sign, and span 0.29 eV. RPBE, without dispersion, has the opposite sign to r²SCAN+rVV10.", "zero_point_term_to_add_eV": {"r²SCAN+rVV10": -0.1}}, {"quantity": "reaction energy before anything leaves", "definition": "The energy of the path's end less that of the surface before the step.", "eV": {"r²SCAN+rVV10": -0.03, "HSE06-D3(BJ)": 0.04, "rev-vdW-DF2": -0.21, "RPBE": -0.26}, "agreement": "The slab's 3 methods with dispersion disagree on the sign, and span 0.25 eV.", "zero_point_term_to_add_eV": {"r²SCAN+rVV10": -0.05}}, {"quantity": "desorption energy of what leaves", "definition": "The energy of the products apart less that of the path's end. It includes the surface's relaxation afterwards, and no barrier to it was searched for.", "eV": {"r²SCAN+rVV10": 0.07, "HSE06-D3(BJ)": 0.09, "rev-vdW-DF2": 0.05, "RPBE": -0.03}, "agreement": "The slab's 3 methods with dispersion agree on the sign, and span 0.04 eV.", "zero_point_term_to_add_eV": {"r²SCAN+rVV10": -0.04}}], "rate_constants": {"about": "log₁₀ of rates in s⁻¹ over one saddle at one site, by harmonic transition-state theory. Each takes its method's energies, and r²SCAN+rVV10's quantum vibrations of the atoms that the zero-point terms cover, with those under 50 cm⁻¹ raised to that. The spread is that of the methods with dispersion. It isn't the whole error, since tunnelling, other paths, anharmonic motion and the other atoms' entropy are left out. None is given where a barrier is too low for the theory, or from a molecule that the method binds by under 3kT. They haven't been checked against measurements, and aren't rates of growth or etching.", "tables": [{"of": "From the surface before the step over the saddle.", "rates": [{"celsius": 400, "log10_per_second": {"r²SCAN+rVV10": 2.9, "HSE06-D3(BJ)": 2.1, "rev-vdW-DF2": 3.7, "RPBE": 3.6}, "spread_in_decades": 1.6}, {"celsius": 550, "log10_per_second": {"r²SCAN+rVV10": 4.8, "HSE06-D3(BJ)": 4.2, "rev-vdW-DF2": 5.5, "RPBE": 5.4}, "spread_in_decades": 1.3}, {"celsius": 700, "log10_per_second": {"r²SCAN+rVV10": 6.1, "HSE06-D3(BJ)": 5.6, "rev-vdW-DF2": 6.7, "RPBE": 6.6}, "spread_in_decades": 1.1}]}]}, "states": {"about": "All of these are r²SCAN+rVV10's, unless a key names another method. An atom's number is its place in the cell, and a bonded neighbour is any atom within about 1.3 times the sum of the covalent radii, which at a saddle can be a mere contact. Energies count from the surface before the step, with any arriving gas far away. An imaginary wavenumber is from DFT's curvature along a direction that the optimiser's model gave, so its size is a lower limit. Stiff vibrations are the harmonic ones above 1300 cm⁻¹, of the atoms around the reacting bonds alone. Bader's charges are left out where their basins were doubtful, and on a slab with covalent bonds between like atoms, where their signs can mislead. Löwdin's are on another scale, and are too positive by the electrons that their orbitals miss, as their mean shows. A slab's gap and edges are those of the whole thin slab at its k-points, surface states and underside included, so they aren't the material's own. Those points omit Γ, so they can overstate even the slab's gap, and serve only to compare states. Where a molecule has no bound empty level, its LUMO is a state of its box. The dipole is the whole cell's, and is positive where its positive end is on top.", "in_order": [{"state": "the surface before the step", "is": "a minimum", "energy_eV": 0.0, "lengths_Å": {"H125–H126": 3.96, "In14–H125": 1.73, "As4–H126": 1.51}, "stiff_vibrations_per_cm": [1764, 2188], "bonded_neighbours_Å": {"As4": "H126 1.51, As6 2.48, In14 2.71, In13 2.71", "In14": "H125 1.73, As31 2.64, As27 2.69, As4 2.71", "H125": "In14 1.73", "H126": "As4 1.51"}, "loewdin_charges_e": {"As4": 0.04, "In14": 0.32, "H125": -0.11, "H126": 0.05, "mean of all atoms": 0.03}, "gap_eV": {"r²SCAN+rVV10": 1.13, "HSE06-D3(BJ)": 1.5}, "band_edges_from_the_vacuum_eV": {"r²SCAN+rVV10": {"highest_filled": -5.17, "lowest_empty": -4.04}, "HSE06-D3(BJ)": {"highest_filled": -5.36, "lowest_empty": -3.87}}, "dipole_e_Å": -0.49}, {"state": "the path's start", "is": "a minimum", "energy_eV": 0.0, "lengths_Å": {"H125–H126": 3.95, "In14–H125": 1.73, "As4–H126": 1.51}}, {"state": "the saddle", "is": "a saddle", "energy_eV": 1.47, "lengths_Å": {"H125–H126": 1.2, "In14–H125": 1.9, "As4–H126": 1.75}, "angles_deg": {"In14–H125–H126": 82, "As4–H126–H125": 155}, "imaginary_wavenumber_per_cm": 1319, "stiff_vibrations_per_cm": [1396], "bonded_neighbours_Å": {"As4": "H126 1.75, As6 2.46, In13 2.73, In14 2.79", "In14": "H125 1.90, H126 2.10, As31 2.60, As27 2.66, As4 2.79", "H125": "In14 1.90", "H126": "As4 1.75, In14 2.10"}, "loewdin_charges_e": {"As4": -0.15, "In14": 0.36, "H125": -0.12, "H126": 0.12, "mean of all atoms": 0.03}, "gap_eV": {"r²SCAN+rVV10": 1.12, "HSE06-D3(BJ)": 1.49}, "dipole_e_Å": -0.67}, {"state": "the path's end", "is": "a minimum", "energy_eV": -0.03, "lengths_Å": {"H125–H126": 0.75, "In14–H125": 3.09, "As4–H126": 3.97}, "stiff_vibrations_per_cm": [4369], "bonded_neighbours_Å": {"As4": "As6 2.48, In14 2.59, In13 2.71", "In14": "As4 2.59, As31 2.61, As27 2.65", "H125": "H126 0.75", "H126": "H125 0.75"}, "loewdin_charges_e": {"As4": -0.13, "In14": 0.36, "H125": 0.05, "H126": 0.04, "mean of all atoms": 0.03}, "gap_eV": {"r²SCAN+rVV10": 1.11, "HSE06-D3(BJ)": 1.47}, "dipole_e_Å": -0.62}, {"state": "the surface after the step", "is": "a minimum", "bonded_neighbours_Å": {"As4": "As6 2.48, In14 2.59, In13 2.71", "In14": "As4 2.59, As31 2.61, As27 2.65"}, "loewdin_charges_e": {"As4": -0.12, "In14": 0.36, "mean of all atoms": 0.03}, "gap_eV": {"r²SCAN+rVV10": 1.1, "HSE06-D3(BJ)": 1.47}, "band_edges_from_the_vacuum_eV": {"r²SCAN+rVV10": {"highest_filled": -5.26, "lowest_empty": -4.15}, "HSE06-D3(BJ)": {"highest_filled": -5.45, "lowest_empty": -3.98}}, "dipole_e_Å": -0.65}, {"state": "the leaving gas", "is": "a molecule of H₂", "lengths_Å": {"H125–H126": 0.74}, "stiff_vibrations_per_cm": [4427], "bonded_neighbours_Å": {"H125": "H126 0.74", "H126": "H125 0.74"}, "loewdin_charges_e": {"H125": 0.04, "H126": 0.04, "mean of all atoms": 0.04}, "homo_lumo_gap_eV": {"r²SCAN+rVV10": 10.91, "HSE06-D3(BJ)": 11.48}}]}, "structures": {"about": "Positions in Å of the reacting groups and the atoms that hold them, with the vacuum along +z. The slab is periodic in its plane, so two bonded atoms may be printed a cell apart. The minima and saddles are r²SCAN+rVV10's.", "the path's start": "As4 8.66 7.45 15.77; As6 8.66 9.89 16.21; In13 6.38 6.66 14.54; In14 10.96 6.61 14.63; As27 10.87 4.31 13.23; As31 10.95 8.55 12.84; H125 12.29 6.59 15.74; H126 8.65 7.02 17.21", "the saddle": "As4 8.53 7.45 16.16; As6 8.63 9.90 16.28; In13 6.44 6.65 14.59; In14 10.50 6.63 14.36; As27 10.87 4.26 13.20; As31 10.96 8.66 12.80; H125 11.32 6.73 16.07; H126 10.20 7.01 16.40", "the path's end": "As4 8.66 7.34 16.24; As6 8.65 9.83 16.26; In13 6.55 6.69 14.66; In14 10.20 6.61 14.30; As27 10.88 4.29 13.21; As31 10.94 8.61 12.79; H125 13.06 6.86 15.46; H126 12.60 6.99 16.03"}, "run_times": ["relaxations with the learned potential PET-MAD and D3(BJ) (126 atoms): 36 s on 8 vCPUs (Intel Xeon).", "search for the step's paths with the learned potential PET-MAD and D3(BJ) (126 atoms): 798 s on 16 vCPUs (AMD EPYC).", "r²SCAN+rVV10 relaxation in our DFT code, with the learned potential PET-MAD choosing the steps, 3 runs (124 to 126 atoms): 150 to 258 s each on 16 vCPUs (AMD EPYC, Intel Xeon).", "r²SCAN+rVV10 single point in our DFT code, with a search for lower electronic states, 7 runs (124 to 126 atoms): 263 to 902 s each on 16 vCPUs (AMD EPYC, Intel Xeon, Intel Xeon 6975P-C).", "r²SCAN+rVV10 search for saddles and their ends in our DFT code, with the learned potential PET-MAD choosing the steps (126 atoms): 3,047 s on 16 vCPUs (AMD EPYC).", "r²SCAN+rVV10 relaxation of a molecule in our DFT code, with the learned potential PET-MAD choosing the steps (2 atoms): 20 s on 8 vCPUs (AMD EPYC).", "r²SCAN+rVV10 single point of a molecule in our DFT code, with a search for lower electronic states (2 atoms): 27 s on 8 vCPUs (AMD EPYC 9755).", "rev-vdW-DF2 single point of a molecule in our DFT code, with a search for lower electronic states (2 atoms): 14 s on 8 vCPUs (AMD EPYC 9755).", "RPBE single point of a molecule in our DFT code, with a search for lower electronic states (2 atoms): 6 s on 8 vCPUs (AMD EPYC 9755).", "HSE06-D3(BJ) single point of a molecule in our DFT code, with a search for lower electronic states (2 atoms): 9 s on 8 vCPUs (AMD EPYC).", "rev-vdW-DF2 single point in our DFT code, with a search for lower electronic states (126 atoms): 250 s on 16 vCPUs (Intel Xeon 6975P-C).", "RPBE single point in our DFT code, with a search for lower electronic states (126 atoms): 174 s on 16 vCPUs (AMD EPYC).", "HSE06-D3(BJ) single point in our DFT code, with a search for lower electronic states (126 atoms): 41 s on one H100.", "rev-vdW-DF2 single points on 3 structures in our DFT code, with a search for lower electronic states (126 atoms): 1,034 s on 16 vCPUs (Intel Xeon).", "RPBE single points on 3 structures in our DFT code, with a search for lower electronic states (126 atoms): 459 s on 16 vCPUs (AMD EPYC).", "HSE06-D3(BJ) single points on 3 structures in our DFT code, with a search for lower electronic states (126 atoms): 122 s on one H100.", "r²SCAN+rVV10 force constants by finite differences in our DFT code, 4 runs (124 to 126 atoms): 1,148 to 3,560 s each on 16 vCPUs (AMD EPYC, Intel Xeon, Intel Xeon 6975P-C).", "r²SCAN+rVV10 force constants by finite differences in our DFT code (2 atoms): 27 s on 8 vCPUs (AMD EPYC 9755)."]}